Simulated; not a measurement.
{"formula": "Ba3In4Bi2", "space_group": "C2/m", "property": "orbital make-up of the electronic states", "method": {"name": "r²SCAN+rVV10, with Löwdin's projections of the states", "program": "our DFT code", "known_error": "In our tests on 61 crystals, our DFT code and VASP agreed within 0.05 eV on a centre and 1 point on a share nine times in ten, but another choice of orbitals often changes a share by 10 to 60% of itself, and typically moves a centre by 0.1 eV, or by 0.3 for an early metal's d and 0.7 for a metal's p."}, "notes": ["Our DFT code projects the states on free atoms' orbitals, made orthogonal by Löwdin's method, and our own script averages over energy, so counts and shares are approximate.", "A shell's centre is the mean energy of the middle 80% of its filled states, over all its element's atoms, and its marks are the means around their 10% and 90% points. Its count includes its share of the bonds, so a formally empty shell has one too.", "Energies are from the Fermi level, and states are counted down to −17 eV. A shell may have gaps between its marks, so its centre is a mean and needn't be a level. Weight in a distant band can pull a mark far out, and the centre too.", "Densities of states are of both spins, and are converged to about 5%, except beside narrow peaks and in dips. Those at the Fermi level are averaged over about 0.1 eV, so beside a steep edge they take in its tail.", "The rest of the states lies in shells that aren't named, such as most elements' outer s, or in no orbital, as between the atoms. Most metals' empty p shells aren't projected on, so their neighbours' counts and shares take in part of that weight.", "The empty d shell of Ba is projected on for the shares, and not for the counts.", "The d shell of Ba is wide enough to take in part of the neighbours' states, so its weight at the Fermi level can be too high.", "These states are calculated without spin–orbit coupling, which would split Ba 5p, Bi 6p and In 5p."], "structure": {"cell": {"a": 13.663, "b": 4.864, "c": 10.453, "beta": 114.77}, "sites": [["Ba", "2a", 0, 0, 0], ["Ba", "4i", 0.3058, 0, 0.3462], ["In", "4i", 0.0152, 0, 0.6538], ["In", "4i", 0.2434, 0, 0.9272], ["Bi", "4i", 0.4057, 0, 0.7147]], "relaxed_in": "r²SCAN+rVV10", "starting_structure": "a calculated one from the Alexandria database"}, "values": {"filled_shells": {"Ba 5p": {"electrons_per_atom": 6.0, "centre_eV": -14.13, "lower_mark_eV": -14.4, "upper_mark_eV": -13.8}, "In 5s": {"electrons_per_atom": 1.3, "centre_eV": -5.55, "lower_mark_eV": -7.5, "upper_mark_eV": -2.5}, "In 5p": {"electrons_per_atom": 2.3, "centre_eV": null, "lower_mark_eV": null, "upper_mark_eV": -0.4}, "Bi 6s": {"electrons_per_atom": 1.8, "centre_eV": -10.79, "lower_mark_eV": -11.5, "upper_mark_eV": -8.3}, "Bi 6p": {"electrons_per_atom": 4.1, "centre_eV": -2.15, "lower_mark_eV": -4.7, "upper_mark_eV": -0.9}}, "states_at_the_fermi_level_per_eV_per_atom": 0.2, "mean_states_per_eV_per_atom_in_ranges_from_the_fermi_level": {"−1.5 to 0 eV": 0.47, "−0.3 to 0 eV": 0.43, "0 to 0.3 eV": 0.28, "0 to 1.5 eV": 0.5}, "shares_at_the_fermi_level_percent": {"In 5p": 44, "Ba 5d": 26, "Bi 6p": 14, "In 5s": 7, "Bi 6s": 3, "the rest": 6}, "states_at_the_fermi_level_per_eV_per_atom_of_its_element": {"Ba 5d": 0.16, "In 5s": 0.031, "In 5p": 0.2, "Bi 6s": 0.028, "Bi 6p": 0.12}}, "ground_state": {"method": "r²SCAN+rVV10", "program": "our DFT code", "energy_above_hull_meV_per_atom": 83, "magnetic_order": "none"}, "notes_on_the_results": {"notes": ["Part of In 5p lies far down, among the s bands, which pull its lower mark down to −8.3 eV, and can pull its centre too, which comes out at −2.39 eV, so neither is given as a value.", "Within 1.5 eV of the Fermi level the density of states, per eV and atom and averaged over about 0.1 eV, is highest (0.81) at +1.15 eV. Within 1.5 eV of the Fermi level it is lowest (0.19) at +0.05 eV."]}, "run_times": {"this_property": ["Our DFT code, r²SCAN+rVV10 single point with density of states, 2 runs (9 atoms, 8×8×8 k-mesh, 15×15×15 k-mesh for the density of states): 2.3 to 2.5 min each on 16 vCPUs (AMD EPYC).", "Of these, the runs added for the analysis of the shells (methods run: r²SCAN+rVV10) used 41 vCPU-minutes.", "Of these, the runs added for the analysis of the Fermi level (methods run: r²SCAN+rVV10) used 37 vCPU-minutes.", "A calculation may also rest on runs that weren't added for it."]}}